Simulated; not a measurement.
{"formula": "Pb0.257Ba0.743Te", "space_group": "Fm-3m", "property": "random alloy", "of": {"alloy": "Pb1-xBaxTe", "x": 0.743}, "method": {"name": "r²SCAN+rVV10 on a special quasirandom cell of 70 atoms, at 0 K and without the entropy of mixing; the gap is HSE06's without spin–orbit coupling, self-consistent on one k-point, plus what a dense mesh adds in the end members, and with degenerate band edges averaged", "program": "The DFT code, and icet 4.0 for the arrangement", "known_error": "In our tests on 56 compounds of Tl, Pb or Bi, HSE06 without spin–orbit coupling missed the measured gap by 0.5 eV on average, and was usually too wide; in 15 alloys, mostly of tetrahedral semiconductors, its bowing was 0.2 eV off on average."}, "notes": ["The gap with spin–orbit coupling is HSE06's, less the 0.27 eV that the coupling takes from the end members' gaps in r²SCAN+rVV10, in proportion.", "The distances are means over each shared site's 6 nearest atoms.", "The formation energy is relative to bcc Ba, fcc Pb and trigonal Te."], "structure": {"cell": {"a": 6.89}, "sites": [[{"Pb": 0.257, "Ba": 0.743}, "4a", 0, 0, 0], ["Te", "4b", 0.5, 0.5, 0.5]], "relaxed_in": "r²SCAN+rVV10", "starting_structure": "one between the relaxed PbTe and BaTe, both begun in the structure of PbTe, which is a measured one from the Crystallography Open Database"}, "values": {"band_gap_eV": 2.57, "band_gap_with_spin_orbit_eV": 2.3, "gap_type": "indirect", "valence_top_at": "Γ", "conduction_bottom_at": "X", "bowing_at_this_x_eV": 2.61, "end_members_gaps_in_this_structure_eV": {"PbTe": 1.15, "BaTe": 2.3}, "mixing_energy_meV_per_atom": 24.1, "interaction_parameter_eV_per_shared_site": 0.252, "formation_energy_eV_per_atom": -1.672, "density_g_per_cm3": 5.75, "volume_Å3_per_atom": 40.88, "volume_above_vegards_law_percent": 0.4, "mean_nearest_neighbour_distances_Å": {"Pb–Te": 3.36, "Ba–Te": 3.48}}, "ground_state": {"method": "r²SCAN+rVV10", "program": "dft", "energy_above_hull_meV_per_atom": 24}, "notes_on_the_results": {"notes": ["The bowing is of the gap from Γ to X, which is 5.29 eV in PbTe and 2.30 in BaTe.", "The structure is the supercell's average, in PbTe's symmetry, and the atoms lie up to 0.23 Å from its sites. A learned potential took the relaxation's first steps, and DFT finished it."]}, "run_times": {"this_property": ["r²SCAN+rVV10 single point, 4 runs (2 atoms): from 5 s (5×5×5 k-mesh, spin-polarised) to 10 s (8×8×8 k-mesh) on 4 vCPUs, summing to 29 s.", "r²SCAN+rVV10 relaxation (2 atoms, 5×5×5 k-mesh, 5 steps): 11 s on 4 vCPUs (Intel Xeon).", "r²SCAN+rVV10 single point with band energies, 3 runs (2 atoms): from 4 s (35 k-points, bands at 4 k-points) to 7 s (5×5×5 k-mesh, bands at 47 k-points) on 4 vCPUs, summing to 17 s.", "r²SCAN+rVV10+SOC single point with band energies, 3 runs (2 atoms): from 5 s (5×5×5 k-mesh, with a search for the band edges over many further k-points) to 10 s (5×5×5 k-mesh, bands at 9 k-points) on 4 vCPUs, summing to 22 s.", "The learned potential PET-MAD, first guess at the structure, which DFT may not use (2 atoms): 11 s on 4 vCPUs (AMD EPYC).", "r²SCAN+rVV10 single point, 3 runs (2 atoms): from 5 s (5×5×5 k-mesh, spin-polarised) to 12 s (280 k-points) on 4 vCPUs (Intel Xeon), summing to 24 s.", "r²SCAN+rVV10 relaxation, 4 runs (2 atoms): from 6 s (4×4×4 k-mesh, 2 steps) to 9 s (432 k-points, 3 steps) on 4 vCPUs (Intel Xeon), summing to 30 s.", "r²SCAN+rVV10 relaxation (70 atoms, 2×2×2 k-mesh, 6 steps): 4.3 min on 16 vCPUs (Intel Xeon).", "r²SCAN+rVV10 single point with band energies, 4 runs (2 atoms): from 5 s (5×5×5 k-mesh, bands at 6 k-points) to 10 s (5×5×5 k-mesh, bands at 47 k-points) on 4 vCPUs (Intel Xeon), summing to 27 s.", "r²SCAN+rVV10 single point with band energies (70 atoms, 1 k-point, bands at 4 k-points): 76 s on 16 vCPUs (Intel Xeon).", "The learned potential PET-MAD, relaxations of the shaken end members, with the choice of their supercell (70 atoms): 27 s on 4 vCPUs (Intel Xeon).", "HSE06 single point with band energies, 2 runs (2 atoms, bands at 4 k-points): 8 s (6×6×6 k-mesh) and 8 s (35 k-points) on 16 vCPUs (AMD EPYC).", "HSE06 single point with band energies, 2 runs (2 atoms, bands at 4 k-points): 7 s (5×5×5 k-mesh) and 11 s (35 k-points) on 16 vCPUs (Intel Xeon).", "icet and the learned potential PET-MAD, search for a special quasirandom structure, and its relaxation to start DFT from (70 atoms): 38 s on 4 vCPUs (AMD EPYC).", "r²SCAN+rVV10+SOC single point with band energies (2 atoms, 35 k-points, bands at 4 k-points): 10 s on 4 vCPUs (Intel Xeon).", "HSE06 single point with unfolded bands (70 atoms, 1 k-point, bands at 2 k-points): 29 min on 32 vCPUs (Intel Xeon).", "Together these used 18 vCPU-hours.", "Of these, the runs added for a random alloy's supercell (methods run: r²SCAN+rVV10, a learned potential, HSE06, r²SCAN+rVV10+SOC) used 18 vCPU-hours.", "A calculation may also rest on runs that weren't added for it.", "Its runs, timed or not, include those on its pure end members."]}}